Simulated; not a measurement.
{"material": "amorphous Hf oxynitride with 31% N", "nominal_atomic_percent": {"Hf": 36.61, "N": 19.65, "O": 43.74}, "how_its_cells_were_made": "The learned potential PET-MAD-S 1.6 cooled 6 melts of about 102 atoms (starting temperature 4300 to 4500 K) at 95 to 300 K/ps, with its pressure corrected to DFT's, to 45% of their starting temperature, and then to 300 K in a few ps. VASP, in r²SCAN+rVV10 without spin, then relaxed each glass's atoms and volume at 0 K. Springs kept the hot anions from pairing. So fast a quench leaves more disorder than a real glass has, and the composition may really crystallise or unmix.", "cell": "Number 2 of 6. One cell's values scatter about the glass's.", "atoms_in_the_cell": {"Hf": 37, "N": 20, "O": 44}, "structure": {"method": "A learned potential's quench, last relaxed in r²SCAN+rVV10 by our DFT code.", "cubic_cell_side_angstrom": 10.876, "positions_angstrom": {"Hf": [[4.68, 7.75, 3.58], [7.47, 10.72, 3.35], [6.75, 7.53, 1.02], [3.07, 4.43, 3.95], [1.73, 4.72, 6.69], [5.54, 0.31, 8.41], [9.65, 8.77, 0.68], [6.41, 4.7, 2.69], [8.3, 8.42, 8.49], [6.18, 9.49, 5.81], [2.95, 0.47, 10.33], [7.06, 10.49, 0.14], [0.63, 3.49, 9.61], [0.41, 6.8, 8.81], [1.46, 9.3, 2.52], [7.22, 2.66, 5.76], [2.29, 2.92, 1.55], [10.36, 2.61, 6.59], [4.25, 3.28, 7.87], [1.62, 1.48, 4.44], [5.29, 7.48, 8.06], [10.01, 9.94, 5.61], [8.52, 5.17, 7.79], [5.65, 2.38, 0.54], [2.67, 10.21, 7.2], [8.62, 2.25, 9.49], [4.45, 5.2, 0.09], [1.43, 6.07, 0.99], [8.76, 4.78, 0.62], [1.13, 7.52, 5.1], [8.65, 7.61, 3.53], [3.65, 8.35, 10.66], [10.44, 4.57, 3.9], [5.37, 5.43, 5.8], [10.11, 1.31, 1.37], [4.3, 10.5, 2.14], [10.56, 10.72, 9.05]], "N": [[2.68, 9.82, 0.87], [4.57, 3.99, 1.72], [1.36, 4.66, 2.53], [9.15, 0.23, 10.52], [3.75, 4.07, 5.98], [2.65, 8.06, 3.73], [10.2, 6.47, 4.51], [6.57, 9.37, 7.84], [5.06, 8.62, 1.6], [6.77, 1.38, 9.84], [0.93, 3.41, 5.27], [8.17, 9.17, 4.87], [4.93, 10.38, 10.29], [6.82, 6.78, 3.12], [10.73, 4.51, 7.85], [5.31, 7.57, 5.83], [9.87, 3.04, 0.16], [10.57, 1.79, 8.55], [7.71, 8.65, 10.4], [8.09, 9.22, 2.05]], "O": [[8.9, 6.85, 1.15], [10.34, 8.55, 9.58], [4.9, 3.55, 9.86], [4.79, 5.49, 7.82], [6.18, 0.61, 1.81], [3.69, 1.22, 8.53], [8.44, 2.81, 7.48], [9.41, 10.04, 7.56], [3.8, 1.48, 1.08], [10.83, 10.29, 1.48], [5.18, 7.06, 10.14], [1.46, 1.84, 10.82], [0.45, 7.75, 1.52], [1.67, 10.42, 8.99], [6.18, 3.69, 4.4], [3.07, 2.51, 3.49], [1.97, 7.2, 10.03], [2.31, 3.58, 8.33], [8.77, 1.15, 2.76], [10.78, 5.49, 10.43], [6.56, 5.54, 0.69], [7.22, 3.26, 1.3], [5.39, 9.81, 3.87], [1.01, 9.22, 6.39], [2.02, 5.77, 4.95], [10.87, 9.04, 4.01], [4.57, 10.5, 6.57], [4.63, 5.69, 3.84], [3.37, 6.61, 1.15], [2.33, 4.36, 10.87], [7.22, 6.73, 8.29], [3.7, 8.68, 8.48], [7.11, 0.73, 5.21], [1.5, 6.72, 7.15], [2.57, 10.83, 3.38], [2.12, 0.95, 6.27], [7.14, 4.79, 6.42], [5.83, 2.17, 7.24], [8.11, 4.35, 9.55], [9.57, 6.97, 7.69], [8.83, 4.64, 2.65], [9.11, 3.37, 5.12], [10.49, 0.92, 5.31], [0.7, 1.98, 2.58]]}}, "density": {"method": "The volume that VASP's r²SCAN+rVV10 gave after the learned potential's quench.", "known_error": "It was 4% from the measured density (root mean square) in 45 oxide glasses and dense films.", "g_per_cm3": 9.79}, "thermal_conductivity": {"method": "Calculated by the harmonic theory of Allen and Feldman, in r²SCAN+rVV10 without spin, by our plane-wave PAW DFT code. That relaxed the cell's atoms again at its volume, to 0.003 eV/Å, and found its force constants by perturbation theory, at 500 eV and Γ. They were interpolated to 4×4×4 wavevectors, with the long-ranged forces of the Born charges. A mode's diffusivity sums its couplings to the others by the heat flux, and we gave that sum's delta function a Gaussian's standard deviation of 1.1 meV, which is four spacings of the lower half of the modes. The modes have Bose–Einstein statistics, and the structure is frozen at every temperature. Anharmonicity, the long free paths of sound waves, any electrons' heat and a film's interfaces are left out.", "known_error": "It usually reads low, and it failed its check on films. For about 55 bulk oxide glasses at room temperature, it gave a median 0.8 of the measured value, and 0.65 to 1.1 for eight in ten. About a quarter of those were measured as diffusivities, which we multiplied by our own heat capacities. For 19 oxide and nitride films the median was 0.8 too, but that range was 0.5 to 1.6, and it predicted the changes between one laboratory's films no better than assuming none. In–Zn and In–Ga–Zn oxides read 0.45 to 0.75, and no oxide of Hf or Zr could be checked. Other temperatures are nearly unchecked, and the cold values can be much lower still, as Si₃N₄'s was at 100 K.", "at_300_k_w_per_m_k": 0.816, "along_x_y_and_z_at_300_k_w_per_m_k": [0.776, 0.833, 0.84], "by_temperature_w_per_m_k": {"100 K": 0.406, "150 K": 0.553, "200 K": 0.668, "250 K": 0.754, "300 K": 0.816, "400 K": 0.895, "500 K": 0.939, "600 K": 0.966}}, "dielectric_response": {"method": "Perturbation theory in r²SCAN+rVV10 by our DFT code, on a shifted 2×2×2 mesh, with the ions' part from the harmonic modes at Γ. One soft mode can dominate that part in a cell.", "known_error": "These weren't themselves checked against measurements. In 356 oxide cells both constants were a median 2% above those of a method in VASP, whose static constant erred by about 25% against measured oxides. That one was 1.6 to 1.8 times too high for five of nine films with much La or Zr, and only 0.4 to 0.6 of the four highest measured constants, those of Nb₂O₅, SrTa₂O₆, LaLuO₃ and a bismuth borate.", "electronic_dielectric_constant": 5.4, "static_dielectric_constant": 23.9, "mean_born_charges_e": {"Hf": 4.94, "N": -3.26, "O": -2.67}}, "notes_on_the_results": {"remarks": ["1 of the 6 melts showed Bragg peaks at first, and ended amorphous only when cooled again, faster."]}, "run_times": ["r²SCAN+rVV10 relaxation, perturbation theory with a field and Allen–Feldman sums in our DFT code (101 atoms): 908 s on 16 vCPUs (AMD EPYC)."]}